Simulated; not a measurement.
{"formula": "Sr2Au4Ge3As", "space_group": "P-4m2", "property": "Mössbauer parameters", "of": {"nucleus": "197Au"}, "method": {"name": "r²SCAN", "program": "dft", "known_error": "Those of linear gold(I) were 11 to 38% too small, and those of square-planar gold(III) up to 1.9 mm/s off, most of all where the measured one is near zero."}, "notes": ["Spin–orbit coupling is left out, which can move the gradients at and beside Au. In our tests it moved some heavy elements' by next to nothing, and Bi's in Bi₂Se₃ by over half.", "The line was fitted to shifts from −1.47 to +2.45 mm/s, so one outside that range may be further off."], "values": {"sites": {"Au1": {"isomer_shift_mm_per_s": null, "quadrupole_splitting_mm_per_s": -0.51, "Vzz_1e21_V_per_m2": -4.83, "asymmetry": 0, "Vzz_axis": "along c"}, "Au2": {"isomer_shift_mm_per_s": null, "quadrupole_splitting_mm_per_s": -0.5, "Vzz_1e21_V_per_m2": -4.72, "asymmetry": 0, "Vzz_axis": "along c"}, "Au3": {"isomer_shift_mm_per_s": null, "quadrupole_splitting_mm_per_s": -0.65, "Vzz_1e21_V_per_m2": -6.11, "asymmetry": 0.06, "Vzz_axis": "along c (towards a neighbouring Ge)"}}}, "structure": {"cell": {"a": 4.538, "c": 10.551}, "sites": [["Sr", "2g", 0, 0.5, 0.2476], ["Au", "1a", 0, 0, 0], ["Au", "1b", 0.5, 0.5, 0], ["Au", "2g", 0, 0.5, 0.6327], ["Ge", "1c", 0.5, 0.5, 0.5], ["Ge", "2g", 0, 0.5, 0.8719], ["As", "1d", 0, 0, 0.5]], "relaxed_in": "r²SCAN", "starting_structure": "a calculated one from the Alexandria database"}, "ground_state": {"method": "r²SCAN", "program": "dft", "energy_above_hull_meV_per_atom": 75, "magnetic_order": "none"}, "notes_on_the_results": {"notes": ["The parameters are for atoms at rest. Velocities are for the γ ray of 77.3 keV. The splitting has the sign of eQVzz, for the ground level's tabulated quadrupole moment Q of +547 mb (Stone, IAEA, INDC(NDS)-0833, 2021). A site's number counts its element's sites in the structure's order.", "At Au1 the isomer shift comes out as +2.43 mm/s.", "At Au2 the isomer shift comes out as +2.43 mm/s.", "At Au3 the isomer shift comes out as +3.25 mm/s.", "By Löwdin's projections in the DFT code, Au1's d orbitals hold 9.61 electrons, and dxy + dx²−y² − (dxz + dyz)/2 − dz² is +0.01, with z along the axis of Vzz; Au2's d orbitals hold 9.61 electrons, and dxy + dx²−y² − (dxz + dyz)/2 − dz² is +0.01, with z along the axis of Vzz; Au3's d orbitals hold 9.55 electrons, and dxy + dx²−y² − (dxz + dyz)/2 − dz² is +0.01, with z along the axis of Vzz. These counts move charge from anions to cations, so they compare only between sites with like neighbours, and to about 0.03 electron. A positive imbalance makes Vzz more positive, but uneven p orbitals, which aren't counted, often outweigh it.", "The isomer shift is against a source in Pt, from the density at the nucleus by a straight line that is fitted to the measured shifts of 12 sites. It misses those by nearly a fifth of their range, so the shift isn't given as a value."]}, "run_times": {"this_property": ["r²SCAN single point with electric field gradients (10 atoms, 1,800 k-points): 2.2 min on 4 vCPUs (Intel Xeon).", "r²SCAN single point with electric field gradients on a coarser k-mesh as a check (10 atoms, 864 k-points): 43 s on 4 vCPUs (Intel Xeon).", "r²SCAN single point (10 atoms, 384 k-points): 46 s on 4 vCPUs (AMD EPYC).", "Together these used 15 vCPU-minutes."]}}